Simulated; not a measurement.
{"formula": "MgRuSn4", "space_group": "I4/mcm", "property": "Seebeck coefficient against doping and temperature", "of": {"carriers": "holes"}, "method": {"name": "Boltzmann equation at a constant relaxation time, on r²SCAN's bands with spin–orbit coupling", "program": "The DFT code and BoltzTraP2 26.3.1", "known_error": "In our tests on six undoped semimetals at 300 K, it had the wrong sign in four, and missed the measured coefficients by 9 to 177 μV/K. In later tests with the DFT code on ScAs and WSi₂, whose bands overlap by over 1 eV, it had the right signs, and missed their small coefficients by up to 7 μV/K. Our only test on a doped crystal whose bands overlap by over 0.1 eV in r²SCAN was Cu₃SbSe₄, which is really a semiconductor, and there it missed measured coefficients by up to 340 μV/K."}, "notes": ["BoltzTraP2 interpolated the bands from 632 k-points that symmetry leaves distinct, and misses further points near the edges by about 8 meV.", "Each mass is that of one parabolic band with as many holes and the same conductivity or Seebeck coefficient. Those are of the holes alone, and count the undoped crystal's own among them.", "The values without an axis are for grains of all orientations side by side.", "While one sign of carrier conducts, the coefficient depends on how the relaxation time changes with energy, and not on its length. The second set of values has scattering in proportion to the density of states, which in doped crystals missed measurements by more, nearly always falling short, and sometimes had the wrong sign. Among undoped semimetals it had the measured sign in CoSi, NbP, NbAs, TaAs and ScAs, but on r²SCAN's bands not in Fe₂VAl.", "Doping only moves the Fermi level in the static crystal's bands, which is crude at 10²¹ per cm³. Phonon drag and polarons are left out, and whether the crystal can be so doped or so heated isn't calculated."], "caution": "Some of these results are doubtful; see the notes after them.", "structure": {"cell": {"a": 6.779, "c": 11.301}, "sites": [["Mg", "4c", 0, 0, 0], ["Ru", "4a", 0, 0, 0.25], ["Sn", "16l", 0.1546, 0.6546, 0.1398]], "relaxed_in": "r²SCAN", "starting_structure": "a measured one from the Crystallography Open Database"}, "values": {"net_doping_per_cm3": [1e+18, 1e+19, 1e+20, 1e+21], "seebeck_coefficient_microvolt_per_K": {"300 K": [-1, -1, 3, 9], "600 K": [-2, -1, 1, 15], "900 K": [-1, -1, 1, 15]}, "seebeck_coefficient_with_scattering_by_density_of_states_microvolt_per_K": {"300 K": [65, 65, 65, 30], "600 K": [83, 83, 82, 40], "900 K": [83, 83, 81, 40]}, "seebeck_coefficient_by_axis_microvolt_per_K": {"a": {"300 K": [-20, -20, -18, 7], "600 K": [-27, -26, -24, 8], "900 K": [-28, -28, -26, 6]}, "c": {"300 K": [8, 8, 13, 10], "600 K": [8, 8, 11, 17], "900 K": [10, 10, 11, 18]}}, "conductivity_over_relaxation_time_1e18_per_ohm_m_s": {"300 K": [120, 120, 120, 160], "600 K": [140, 140, 140, 160], "900 K": [150, 150, 150, 160]}, "conductivity_over_relaxation_time_by_axis_1e18_per_ohm_m_s": {"a": {"300 K": [56, 56, 55, 52], "600 K": [58, 58, 57, 54], "900 K": [61, 60, 60, 58]}, "c": {"300 K": [250, 250, 250, 360], "600 K": [290, 290, 300, 360], "900 K": [320, 320, 320, 370]}}, "undoped_seebeck_coefficient_microvolt_per_K": {"300 K": -1, "600 K": -2, "900 K": -1}, "undoped_seebeck_coefficient_with_scattering_by_density_of_states_microvolt_per_K": {"300 K": 65, "600 K": 83, "900 K": 83}, "undoped_seebeck_coefficient_by_axis_microvolt_per_K": {"a": {"300 K": -20, "600 K": -27, "900 K": -28}, "c": {"300 K": 8, "600 K": 8, "900 K": 10}}, "undoped_conductivity_over_relaxation_time_1e18_per_ohm_m_s": {"300 K": 120, "600 K": 140, "900 K": 150}, "undoped_conductivity_over_relaxation_time_by_axis_1e18_per_ohm_m_s": {"a": {"300 K": 56, "600 K": 58, "900 K": 61}, "c": {"300 K": 250, "600 K": 290, "900 K": 320}}, "undoped_carriers_of_each_sign_per_cm3": {"300 K": 5.2e+20, "600 K": 6e+20, "900 K": 7e+20}, "fermi_level_below_the_valence_band_top_eV": {"300 K": [0.25, 0.25, 0.26, 0.41], "600 K": [0.27, 0.27, 0.28, 0.42], "900 K": [0.29, 0.29, 0.3, 0.44]}, "conductivity_mass_in_electron_masses": {"300 K": [0.23, 0.23, 0.23, 0.22], "600 K": [0.22, 0.22, 0.22, 0.23], "900 K": [0.23, 0.23, 0.23, 0.24]}, "seebeck_mass_in_electron_masses": {"300 K": [1.5, 1.5, 1.5, 0.62], "600 K": [1.1, 1.1, 1.1, 0.62], "900 K": [0.88, 0.88, 0.86, 0.59]}, "highest_power_factor_over_relaxation_time_1e10_W_per_m_K2_s": {"300 K": 2.6, "600 K": 3.5, "900 K": 3.9}, "doping_at_that_power_factor_per_cm3": {"300 K": 6e+20, "600 K": 9e+20, "900 K": 1e+21}, "seebeck_coefficient_at_that_power_factor_microvolt_per_K": {"300 K": 14, "600 K": 15, "900 K": 15}, "overlap_of_these_bands_eV": 0.6}, "ground_state": {"method": "r²SCAN", "program": "dft", "energy_above_hull_meV_per_atom": 0, "magnetic_order": "none"}, "notes_on_the_results": {"notes": ["The undoped crystal's own electrons and holes change the coefficient by 10 μV/K or more up to 10²¹ per cm³ at 300 K, up to 10²¹ at 600 K and up to 10²¹ at 900 K, and the second set's often at heavier doping and lower temperature too. Those values, of which some even have their sign reversed, hang on the overlap, and on giving electrons and holes the same relaxation time. HSE06 gives these bands no gap.", "The bands have an overlap of 0.60 eV, against an overlap of 0.60 eV without spin–orbit coupling. A narrow gap or an overlap can change much with the method, and these results with it.", "Within 0.3 eV of their top, the valence bands have maxima at a point near k = (0.32, 0.31, 0.99) (4 valleys) and at a point near k = (0.01, 0, 0.29) (2 valleys, 0.19 eV lower). Here k is in the reciprocal axes of the conventional cell. Valleys with a barrier of under 15 meV between them count as one.", "If the real crystal has a gap, even HSE06 may leave it too narrow or closed, since the structure was relaxed without one, which can move the bonds that set it.", "The undoped values hang on the overlap, and the coefficient above all on the assumption that electrons and holes have the same relaxation time. At 300, 600 and 900 K the two sets disagree even in its sign, so the bands alone don't settle it.", "The highest power factor is sought among the dopings of 10¹⁷ to 10²¹ per cm³ that give the coefficient the carriers' own sign, and leave the Fermi level within 0.5 eV of the overlap. At 900 K it is still rising at one of those limits. At 300, 600 and 900 K its coefficient is under 100 μV/K in size, so the carriers' own conduction of heat would leave a poor thermoelectric."]}, "run_times": {"this_property": ["r²SCAN+SOC single point with band energies, 6 runs (12 atoms, 200 k-points): from 24 s (bands at 22 k-points) to 65 s (bands at 131 k-points) on 16 vCPUs (AMD EPYC), summing to 4.5 min.", "BoltzTraP2, band interpolation and Boltzmann transport (12 atoms, 11 bands, 632 irreducible k-points): 15 s on 4 vCPUs (AMD EPYC).", "BoltzTraP2, band interpolation and search for valleys (12 atoms, 11 bands, 632 irreducible k-points): 10 s on 4 vCPUs (AMD EPYC).", "Together these used 74 vCPU-minutes."]}}